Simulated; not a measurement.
{"series": "Loss of NHMe2 from MBr3(NHMe2) as a neutral molecule, in the gas", "what_changes": "the central atom, M", "about": "These values are gathered from the members' own records, and the series may have further members that aren't given here. A pair of members is compared in the methods that have both. The methods disagree on it if two put it in opposite orders, each by more than any stated margin, and it's otherwise too close to tell if one is within that margin. Signs are counted likewise. A percentage is null where the mean size is within the margin. Agreement between methods doesn't show that they're right.", "quantities": [{"quantity": "the reaction's enthalpy at 298 K, in kJ/mol", "methods_and_checks": ["Single points, in Gaussian bases, on PBE0-D3(BJ) structures, with shared vibrational and spin–orbit terms. CCSD(T) is in a triple-zeta basis, with MP2's correction to quadruple zeta. A member may never have been made. The check that follows covers only the members that are marked as within it. On 25 measured binding enthalpies of neutral ligands (mostly CO on transition metals, and amines and ethers on group 13), ωB97M-V is off by a mean of 13 kJ/mol (12%), and misses the marks that were set beforehand."], "members": [{"member": "BBr3(NHMe2)", "note": "It's within the check.", "ωB97M-V": 145.3, "PBE0-D3(BJ)": 144.1, "r²SCAN-D4": 134.5, "ωB97M(2)": 149.3, "CCSD(T)": 151.0}, {"member": "AlBr3(NHMe2)", "note": "It's within the check.", "ωB97M-V": 177.3, "PBE0-D3(BJ)": 176.4, "r²SCAN-D4": 173.3, "ωB97M(2)": 179.0, "CCSD(T)": 180.9}, {"member": "GaBr3(NHMe2)", "note": "It's within the check.", "ωB97M-V": 148.7, "PBE0-D3(BJ)": 146.4, "r²SCAN-D4": 146.2, "ωB97M(2)": 153.3, "CCSD(T)": 156.2}, {"member": "InBr3(NHMe2)", "note": "It's within the check.", "ωB97M-V": 137.7, "PBE0-D3(BJ)": 133.5, "r²SCAN-D4": 134.3, "ωB97M(2)": 141.4, "CCSD(T)": 142.8}], "agreement": {"margin": 4.0, "all methods": {"on_each_member's_sign": {"agree": 4, "disagree": 0}, "on_each_pair's_order": {"agree": 4, "disagree": 0, "too_close_to_tell": 2}}, "PBE0-D3(BJ) against ωB97M-V": {"on_each_member's_sign": {"agree": 4, "disagree": 0}, "on_each_pair's_order": {"agree": 5, "disagree": 0, "too_close_to_tell": 1}, "mean_difference": -2.15, "mean_absolute_difference_as_percent_of_the_mean_size": 1.4, "mean_absolute_difference_in_changes_between_members_as_percent_of_their_mean_size": 9.0}, "r²SCAN-D4 against ωB97M-V": {"on_each_member's_sign": {"agree": 4, "disagree": 0}, "on_each_pair's_order": {"agree": 4, "disagree": 0, "too_close_to_tell": 2}, "mean_difference": -5.17, "mean_absolute_difference_as_percent_of_the_mean_size": 3.4, "mean_absolute_difference_in_changes_between_members_as_percent_of_their_mean_size": 20.9}, "ωB97M(2) against ωB97M-V": {"on_each_member's_sign": {"agree": 4, "disagree": 0}, "on_each_pair's_order": {"agree": 5, "disagree": 0, "too_close_to_tell": 1}, "mean_difference": 3.5, "mean_absolute_difference_as_percent_of_the_mean_size": 2.3, "mean_absolute_difference_in_changes_between_members_as_percent_of_their_mean_size": 7.4}, "CCSD(T) against ωB97M-V": {"on_each_member's_sign": {"agree": 4, "disagree": 0}, "on_each_pair's_order": {"agree": 5, "disagree": 0, "too_close_to_tell": 1}, "mean_difference": 5.48, "mean_absolute_difference_as_percent_of_the_mean_size": 3.6, "mean_absolute_difference_in_changes_between_members_as_percent_of_their_mean_size": 10.1}}}, {"quantity": "the length of the bond that breaks, in Å", "methods_and_checks": ["Relaxed in PBE0-D3(BJ), in the DFT code. On 33 measured gas-phase bond lengths, PBE0-D3(BJ) is off by a mean of 0.009 Å (0.5%), and passes the marks that were set beforehand."], "members": [{"member": "BBr3(NHMe2)", "PBE0-D3(BJ)": 1.615}, {"member": "AlBr3(NHMe2)", "PBE0-D3(BJ)": 1.998}, {"member": "GaBr3(NHMe2)", "PBE0-D3(BJ)": 2.059}, {"member": "InBr3(NHMe2)", "PBE0-D3(BJ)": 2.281}]}]}